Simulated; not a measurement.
{"series": "H as an interstitial at the grain boundaries of WSi2 (C11b)", "what_changes": "the boundary", "about": "These values are gathered from the members' own records, and the series may have further members that aren't given here. A pair of members is compared in the methods that have both. The methods disagree on it if two put it in opposite orders, each by more than any stated margin, and it's otherwise too close to tell if one is within that margin. Signs are counted likewise. A percentage is null where the mean size is within the margin. Agreement between methods doesn't show that they're right.", "quantities": [{"quantity": "segregation energy, in eV: the guest's lowest form at the boundary less its lowest in the bulk, so negative where it's bound", "methods_and_checks": ["r²SCAN relaxations, from a learned potential's search, with the other methods as single points on those structures, scaled to their own lattices. They're at 0 K, with one guest in a small periodic cell. A guest is kept to its named sort of site, in the bulk too, though it may prefer another. In our tests on 6 cases in conducting compounds, twice the area moved the lowest segregation energy by 0.03 eV on average (3% of the mean size, and at most 0.05 eV), and the change in the work of separation by 0.02 eV on average (2% of the mean size, and at most 0.03 eV). Harder searches on other potentials found a form over 0.05 eV lower, in the bulk or at the boundary, in 1 of 20 random cases, and on the faces in 1 of 20. The wider cells were of NiAl, RuAl and TiN, the searches were in those, ZrN and TaN, and neither had a silicide or an antisite. An added guest in a conducting compound has many forms. The perfect crystal's energy, from which a segregation energy counts, is corrected to a cell of 432 sites, by a method's own change there, or else by that of r²SCAN (or RPBE, for RPBE+D4). In MoSi2 and WSi2 a defect's energy can converge slowly with the cell's size. So a weak binding's sign may differ at a lower coverage. Too few measurements could be compared to pass or fail our segregation energies in conducting compounds. Against the only one, a loosely measured free energy in NiAl, r²SCAN bound the guest too strongly, by 438% of the measured size."], "members": [{"member": "(103)[010] symmetric tilt boundary", "r²SCAN": -0.08, "PBEsol": -0.13, "RPBE": -0.16}, {"member": "(211) twin boundary", "r²SCAN": -0.76, "PBEsol": -0.79, "RPBE": -0.77}, {"member": "(112)[1-10] symmetric tilt boundary", "r²SCAN": -1.05, "PBEsol": -1.07, "RPBE": -1.02}, {"member": "(114)[1-10] symmetric tilt boundary", "r²SCAN": -0.99, "PBEsol": -1.01, "RPBE": -0.97}], "agreement": {"margin": 0.05, "all methods": {"on_each_member's_sign": {"agree": 4, "disagree": 0}, "on_each_pair's_order": {"agree": 5, "disagree": 0, "too_close_to_tell": 1}}, "PBEsol against r²SCAN": {"on_each_member's_sign": {"agree": 4, "disagree": 0}, "on_each_pair's_order": {"agree": 6, "disagree": 0}, "mean_difference": -0.03, "mean_absolute_difference_as_percent_of_the_mean_size": 4.2, "mean_absolute_difference_in_changes_between_members_as_percent_of_their_mean_size": 3.2}, "RPBE against r²SCAN": {"on_each_member's_sign": {"agree": 4, "disagree": 0}, "on_each_pair's_order": {"agree": 5, "disagree": 0, "too_close_to_tell": 1}, "mean_difference": -0.01, "mean_absolute_difference_as_percent_of_the_mean_size": 4.9, "mean_absolute_difference_in_changes_between_members_as_percent_of_their_mean_size": 11.5}}}, {"quantity": "change in the ideal work of separation, in eV for each guest, when the boundary is parted into two free faces, with the guest in its lowest form on or just under either face", "methods_and_checks": ["r²SCAN relaxations, from a learned potential's search, with the other methods as single points on those structures, scaled to their own lattices. They're at 0 K, with one guest in a small periodic cell. A guest is kept to its named sort of site, in the bulk too, though it may prefer another. In our tests on 6 cases in conducting compounds, twice the area moved the lowest segregation energy by 0.03 eV on average (3% of the mean size, and at most 0.05 eV), and the change in the work of separation by 0.02 eV on average (2% of the mean size, and at most 0.03 eV). Harder searches on other potentials found a form over 0.05 eV lower, in the bulk or at the boundary, in 1 of 20 random cases, and on the faces in 1 of 20. The wider cells were of NiAl, RuAl and TiN, the searches were in those, ZrN and TaN, and neither had a silicide or an antisite. An added guest in a conducting compound has many forms. Too few measurements could be compared to pass or fail our changes to cohesion in conducting compounds. r²SCAN had the right sign for 0 of 2 guests that mechanical tests find to strengthen NiAl's boundaries, or for 2 of 2 with the guest left where the cut finds it. No other compound was checked."], "members": [{"member": "(103)[010] symmetric tilt boundary", "r²SCAN": -1.68, "PBEsol": -1.47, "RPBE": -1.54}, {"member": "(211) twin boundary", "r²SCAN": -1.27, "PBEsol": -1.09, "RPBE": -1.14}, {"member": "(112)[1-10] symmetric tilt boundary", "r²SCAN": -0.83, "PBEsol": -0.67, "RPBE": -0.79}, {"member": "(114)[1-10] symmetric tilt boundary", "r²SCAN": -0.97, "PBEsol": -0.79, "RPBE": -0.89}], "agreement": {"margin": 0.05, "all methods": {"on_each_member's_sign": {"agree": 4, "disagree": 0}, "on_each_pair's_order": {"agree": 6, "disagree": 0}}, "PBEsol against r²SCAN": {"on_each_member's_sign": {"agree": 4, "disagree": 0}, "on_each_pair's_order": {"agree": 6, "disagree": 0}, "mean_difference": 0.182, "mean_absolute_difference_as_percent_of_the_mean_size": 15.4, "mean_absolute_difference_in_changes_between_members_as_percent_of_their_mean_size": 5.3}, "RPBE against r²SCAN": {"on_each_member's_sign": {"agree": 4, "disagree": 0}, "on_each_pair's_order": {"agree": 6, "disagree": 0}, "mean_difference": 0.0975, "mean_absolute_difference_as_percent_of_the_mean_size": 8.2, "mean_absolute_difference_in_changes_between_members_as_percent_of_their_mean_size": 12.3}}}]}